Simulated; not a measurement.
{"formula": "Cs3Ru2OCl10", "space_group": "I4/mmm", "property": "Bader charges", "method": {"name": "r²SCAN+rVV10, with Bader's analysis of the density", "program": "our DFT code", "known_error": "In our tests on over 100 crystals, our DFT code's and VASP's mean charges of an element differed by 0.01 e in the median, and by about 0.3 e at most, in perchlorates, where our DFT code's match a calculation with all the electrons."}, "notes": ["A Bader charge is not an oxidation state: in a salt it's usually smaller, and in an alloy it also counts how the atoms share the space.", "Our own script averages the atoms' charges, and gives any maximum of the density on a bond between two like atoms of a non-metal or metalloid to those atoms.", "Electrons between the atoms, as in an electride, count as an atom's unless the density has a maximum there.", "The remaining notes are on the crystal's structure and ground state.", "Without a U, r²SCAN+rVV10 can turn an insulating oxide or halide with moments into a metal.", "r²SCAN+rVV10 can give a metal moments that are too large, or that the real one lacks, and can choose the wrong order."], "caution": "The crystal's structure or ground state is in some doubt; see the notes after the results.", "values": {"mean_charges_e": {"Cs": 0.88, "Ru": 1.63, "O": -0.73, "Cl": -0.52}, "mean_basin_volumes_Å3": {"Cs": 35.3, "Ru": 11.8, "O": 12.7, "Cl": 30.3}}, "structure": {"cell": {"a": 7.335, "c": 17.205}, "sites": [["Cs", "2a", 0, 0, 0], ["Cs", "4d", 0, 0.5, 0.25], ["Ru", "4e", 0, 0, 0.3948], ["O", "2b", 0, 0, 0.5], ["Cl", "4e", 0, 0, 0.2581], ["Cl", "16m", 0.2256, 0.2256, 0.3893]], "relaxed_in": "r²SCAN+rVV10", "starting_structure": "a calculated one, made by putting other elements into a structure from the Materials Project or the Crystallography Open Database and relaxing it with the learned potential PET-OMat"}, "ground_state": {"method": "r²SCAN+rVV10", "program": "our DFT code", "energy_above_hull_meV_per_atom": 17, "magnetic_order": "antiferromagnetic"}, "notes_on_the_results": {"notes": ["The basins leave out 4% of the cell, where the density is under 0.001 electrons per bohr³.", "The remaining notes are on the crystal's structure and ground state.", "The Ru ions lie on a symmetry axis and, by a rough count from the net moment, may have their d level partly filled. Uniform strains that split it led to no clearly lower state, but no run started from a Jahn–Teller distortion that alternates from ion to ion. So r²SCAN+rVV10 could have missed a gap that needs such a distortion, or an order of the orbitals or charges.", "The ground state's Fermi level lies about 0.2 eV above a gap of about 0.7 eV, with 1 electron between them for every 16 atoms, and about 0.1 eV below a gap of about 0.6 eV, with 1 hole between them for every 16 atoms.", "The ground state leaves out spin–orbit coupling, which is strong on Ru, and can change or remove the moments, and with them the order and any gap."]}, "run_times": {"this_property": ["Our DFT code, r²SCAN+rVV10 single point with Bader charges (16 atoms, 200 k-points, spin-polarised): 2.0 min on 16 vCPUs (Intel Xeon)."]}}